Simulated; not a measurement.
{"formula": "CuSnIrS4", "space_group": "Imma", "property": "band gap", "method": {"name": "HSE06, without phonons or spin–orbit coupling, but for the values that name the coupling", "program": "dft", "known_error": "In our tests on nine compounds of Pd, Pt or Ir without moments, none an oxide, fluoride or chloride, HSE06 missed the measured gap by 0.3 eV on average, either way."}, "notes": ["In our tests on eight semiconductors of Ru or Ir, HSE06's gaps were 0.3 eV wider than measured on average, and r²SCAN's were the nearer in six.", "The change that spin–orbit coupling makes to the gap is from HSE06 made self-consistent with it.", "Coordinates of k are in the reciprocal axes of the conventional cell."], "values": {"band_gap_eV": 1.54, "gap_type": "direct", "valence_top_at": "Γ", "conduction_bottom_at": "Γ", "least_direct_gap_eV": 1.54, "band_gap_with_spin_orbit_eV": 1.55, "least_direct_gap_with_spin_orbit_eV": 1.55}, "structure": {"cell": {"a": 7.199, "b": 7.225, "c": 10.12}, "sites": [["Cu", "4e", 0, 0.25, 0.6223], ["Sn", "4c", 0.25, 0.25, 0.25], ["Ir", "4a", 0, 0, 0], ["S", "8h", 0, 0.0011, 0.7647], ["S", "8i", 0.2207, 0.25, 0.0003]], "relaxed_in": "r²SCAN", "starting_structure": "a calculated one from the Alexandria database"}, "ground_state": {"method": "r²SCAN", "program": "dft", "energy_above_hull_meV_per_atom": 0, "band_gap_eV": 0.92, "band_gap_with_spin_orbit_eV": 0.94, "magnetic_order": "none"}, "notes_on_the_results": {"notes": ["The valence bands are as high at a point near k = (0, 0, 0.29), to within 0.01 eV."]}, "run_times": {"this_property": ["HSE06 single point with band energies, 2 runs (14 atoms): 16 s (16 k-points, bands at 1 k-point) and 43 s (4×4×4 k-mesh, bands at 2 k-points) on 16 vCPUs (AMD EPYC).", "HSE06+SOC single point with band energies (14 atoms, 16 k-points, bands at 1 k-point): 2.1 min on 16 vCPUs (AMD EPYC).", "Together these used 49 vCPU-minutes."]}}